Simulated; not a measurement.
{"formula": "TiMnFe4", "space_group": "F-43m", "property": "magnetic ground state among collinear orders", "method": {"name": "r²SCAN", "program": "dft", "known_error": "On metals of V to Ni other than oxides and halides in our tests, it told rightly whether a magnet has a net moment or is an antiferromagnet in 82 of 96, made strong magnets' net moments 14% too large on average, and gave moments to 13 of 22 that have no magnetic order. Its competing phases and elements may have used any of our builds. Put on one zero, their energies agreed within 0.13 meV per atom in nine of ten, but about one magnetic run in fifty ended in another state."}, "notes": ["The moments are spins alone, and a site's is that within a sphere whose radius is about 0.4 of its atom's shortest bond.", "The polarisation is averaged over about 0.1 eV.", "Moments that are too large can reverse the polarisation's sign, as they do in iron.", "In our tests r²SCAN made most magnetic metals' net moments too large, a few by over half. A weak moment can be several times too large, and even a large one may not be real."], "caution": "Some of these results are doubtful; see the notes after them.", "values": {"magnetic_order": "ferrimagnetic", "kind_of_order_is_decided_in_this_method": true, "net_moment_μB_per_formula_unit": 11.33, "magnetisation_T": 1.71, "site_moments_μB": {"Ti": -1.21, "Mn": 3.64, "Fe": 2.46}, "spin_polarisation_at_fermi_level_percent": 69, "list_of_orders": [{"order": "parallel spins on Mn and Fe with Ti opposed", "energy_meV_per_magnetic_atom": 0}, {"order": "Fe opposed to Mn (spins opposed in none of the Fe–Fe pairs at 2.38 Å, none at 2.40 Å and all of the Fe–Mn pairs at 2.80 Å)", "energy_meV_per_magnetic_atom": 139}, {"order": "spins opposed in none of the Fe–Fe pairs at 2.38 Å, half at 2.40 Å and 1/4 of the Fe–Mn pairs at 2.80 Å", "energy_meV_per_magnetic_atom": 142}]}, "structure": {"cell": {"a": 6.761}, "sites": [["Ti", "4a", 0, 0, 0], ["Mn", "4c", 0.25, 0.25, 0.25], ["Fe", "16e", 0.6244, 0.6244, 0.6244]], "relaxed_in": "r²SCAN", "starting_structure": "a calculated one from the Alexandria database"}, "ground_state": {"method": "r²SCAN", "program": "dft", "energy_above_hull_meV_per_atom": 0}, "notes_on_the_results": {"notes": ["By their coarse meshes of k-points, the list's energies can be several meV off.", "Spins are parallel out to 2.40 Å, and opposed in all of the Fe–Ti pairs at 2.80 Å and in all of the Mn–Ti pairs at 2.93 Å.", "This is the lowest state found from 11 collinear starts. The list's distances and energies, per Ti or Mn or Fe atom, are from rougher runs with fewer k-points, on the structure relaxed from parallel spins. With the two compared states relaxed and with the full k-points, the best other state whose large spins aren't parallel lies 137 meV per Ti or Mn or Fe atom higher. The list leaves out further states, from +162 up."]}}